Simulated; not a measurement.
{"formula": "SrPd4B", "space_group": "Pnma", "property": "phonon-limited electrical resistivity", "method": {"name": "Harmonic phonons and their coupling to the electrons by linear response in r²SCAN, without spin–orbit coupling, and then the Boltzmann equation, whose result our own script scales to the converged plasma energy", "program": "dft", "known_error": "In our tests it gave 0.35 to 1.6 times the measured resistivities of 37 compounds, and typically 0.85 times."}, "notes": ["The mesh of phonons stands for a supercell 12 Å wide. The electrons' smearing of 0.4 eV, with which the phonons were calculated, can hide a weak charge-density wave. For the sums over the Fermi surface, the phonons and their coupling were interpolated onto a much denser mesh.", "The resistivity that is given without an axis is the inverse of the conductivity's mean over directions, the mean free path is a mean too, and the plasma energy a root mean square.", "In our tests on 20 superconductors, λ in r²SCAN was typically 1.5 times the value inferred from experiment."], "caution": "Some of these results are doubtful; see the notes after them.", "structure": {"cell": {"a": 6.091, "b": 5.53, "c": 11.9}, "sites": [["Sr", "4c", 0.1899, 0.25, 0.1607], ["Pd", "4c", 0.113, 0.25, 0.7336], ["Pd", "4c", 0.4381, 0.25, 0.5586], ["Pd", "8d", 0.1646, 0.5028, 0.4147], ["B", "4c", 0.099, 0.25, 0.5526]], "relaxed_in": "r²SCAN", "starting_structure": "a calculated one from the Materials Project"}, "values": {"resistivity_300K_microohm_cm": 19, "resistivity_by_axis_300K_microohm_cm": {"a": 12, "b": 25, "c": 36}, "resistivity_rise_300K_percent_per_K": 0.38, "resistivity_77K_microohm_cm": 3.3, "resistivity_of_8nm_wire_along_best_of_three_axes_300K_microohm_cm": 29, "current_weighted_mean_free_path_300K_nm": 13, "drude_lifetime_300K_fs": 23, "electronic_thermal_conductivity_by_wiedemann_franz_300K_W_per_m_K": 38, "plasma_energy_eV": 3.3, "plasma_energy_by_axis_eV": {"a": 4.2, "b": 3.0, "c": 2.5}, "root_mean_square_fermi_speed_1e6_m_per_s": 0.51, "states_of_both_spins_at_fermi_level_per_eV_per_atom": 0.26, "electron_phonon_coupling_lambda": 0.2, "transport_electron_phonon_coupling": 0.19, "phonon_energy_below_which_half_of_the_transport_coupling_lies_meV": 13, "phonon_energy_below_which_half_of_the_resistivity_at_77K_lies_meV": 10}, "ground_state": {"method": "r²SCAN", "program": "dft", "energy_above_hull_meV_per_atom": 0, "magnetic_order": "none"}, "notes_on_the_results": {"notes": ["In μΩ cm, the resistivity is 1207 times the transport coupling, λ_tr, over the square of the plasma energy in eV, times 0.93 for how fully 300 K excites the phonons, and times 1.01 for the rest: the current favours the states that scatter least, and the bands change within kT of the Fermi level. The rise with temperature and the value at 77 K are by Ziman's formula, which at 77 K lay 10 to 80% above the full Boltzmann equation in our tests.", "The wire is a square one along a, the best of three directions at right angles, whose walls scatter every electron diffusely. Wires in other directions may differ: in our two tests on cubic metals, they gave up to 7% more in NiAl, and about twice as much in ReO₃.", "The mean free path isn't scaled to the converged plasma energy, and its convergence with the mesh for the Fermi surface wasn't checked. With an eighth of the points on the mesh for the Fermi surface, the resistivity comes out within 1%, and the wire's differs by under 1%. The full mesh's density of states is within 3% of the converged one. The phonons' own mesh wasn't refined. At q = (0, 0, 0.5), q = (0, 0.5, 0.5), q = (0.5, 0, 0), q = (0.5, 0, 0.5), q = (0.5, 0.5, 0) and q = (0.5, 0.5, 0.5) in the reciprocal axes of the cell that is given, where a distortion would double the primitive cell, the phonons are merely interpolated, so an instability there could be missed."]}, "run_times": {"this_property": ["r²SCAN single point (24 atoms, 24 k-points): 21 s on 4 vCPUs (Intel Xeon).", "r²SCAN single point (24 atoms, 216 k-points): 22 s on 16 vCPUs (Intel Xeon).", "r²SCAN relaxation (24 atoms, 100 k-points, 2 steps): 16 s on 16 vCPUs (Intel Xeon).", "r²SCAN DFPT electron–phonon coupling with its ground state, Boltzmann resistivity and Eliashberg equations (24 atoms, 108 k-points, 4-point q-mesh, 2,048-point fine k- and q-mesh): 3.9 h on 60 vCPUs (Intel Xeon).", "Together these used 234 vCPU-hours."]}}